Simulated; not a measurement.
{"formula": "CaLa2Rh4Ga3", "space_group": "P-4m2", "property": "optical response and colour of a metal", "method": {"name": "r²SCAN", "program": "dft", "known_error": "In our tests on 21 metals, its reflectance near 633 nm missed the measured one by 4 percentage points in the median, but by 19 to 28 in copper, TiN and AuAl₂, and in an earlier test by 38 in VN."}, "notes": ["The spectrum is that of independent particles, without local fields or spin–orbit coupling. The free electrons' damping isn't calculated, but taken as 0.1 eV. The transitions between bands are smeared by 0.1 eV, and their lifetimes, which would smooth peaks and dips, are left out.", "A reflectance is a flat surface's at normal incidence, and the colour is that of its mirror reflection in daylight. They and ε are means over polarisations. The film is free-standing and has that mean ε, and the sunlight is AM1.5G. The sphere is far smaller than the wavelength, and a value for a range is a mean over photon energy. The dip is the lowest clear local minimum from 390 to 750 nm, and its place is only rough.", "r²SCAN misplaces the f levels of La, so the transitions from or to them are unreliable.", "The lowest plasmon is taken as the first energy at which ε₁ rises through zero with an ε₂ under 2, or under 5 if that zero is sharp. The strongest peak of energy loss can lie far higher. Over 8 eV ε₁ often grazes zero, so the plasmon can be many eV wide, and another zero could have counted. Its energy hasn't been tested against measurement."], "structure": {"cell": {"a": 4.309, "c": 10.765}, "sites": [["Ca", "1a", 0, 0, 0], ["La", "2g", 0, 0.5, 0.2732], ["Rh", "1c", 0.5, 0.5, 0.5], ["Rh", "1d", 0, 0, 0.5], ["Rh", "2g", 0, 0.5, 0.8459], ["Ga", "1b", 0.5, 0.5, 0], ["Ga", "2g", 0, 0.5, 0.6134]], "relaxed_in": "r²SCAN", "starting_structure": "a calculated one from the Alexandria database"}, "values": {"unscreened_plasma_energy_of_free_electrons_eV": 3.01, "least_unscreened_plasma_energy_over_polarisations_eV": 2.78, "polarisation_of_plasmon_and_onset": "along c", "lowest_plasmon_eV": 12.47, "interband_onset_eV": null, "reflectance_percent": {"450 nm": 54, "550 nm": 55, "633 nm": 50, "650 nm": 49}, "permittivity_at_633_nm": {"ε1": 6.1, "ε2": 21}, "dip_in_reflectance": {"wavelength_nm": 670, "reflectance_percent": 49}, "interband_ε2": {"0.5 eV": 62, "0.75 eV": 36, "1 eV": 28, "1.25 eV": 26, "1.5 eV": 21, "2 eV": 21, "3 eV": 14, "5 eV": 5.5}, "colour_CIELAB": {"L*": 78, "a*": -2, "b*": 0, "C*": 2}, "sunlight_absorbed_by_an_opaque_piece_percent": 45, "daylight_through_a_10_nm_film_percent": 21, "width_of_hyperbolic_range_eV": 0.0, "absorption_of_a_small_sphere_in_water_um2_per_um3": {"400 to 700 nm": 14, "700 to 1350 nm": 5.8}, "mean_interband_ε2_from_800_to_2500_nm": 32}, "ground_state": {"method": "r²SCAN", "program": "dft", "energy_above_hull_meV_per_atom": 60, "magnetic_order": "none"}, "notes_on_the_results": {"notes": ["The free electrons' plasma energy is 3.01 eV (2.8 across c and 3.4 along c). The plasmon is given for light polarised along c, where the crystal conducts best. That polarisation's ε₁ first rises through zero at 1.52 eV, but with an ε₂ of 16 that is too damped to count as a plasmon. The lowest zero that is sharp, or has little loss, is the plasmon at 12.47 eV.", "For light polarised along c, the ε₂ of the transitions between bands is already over 1 at 0.3 eV, the lowest energy that is looked at, so no onset is given. A clear window, in which it stays under 1 just above the plasmon, is looked for only where the plasmon lies under 5 eV.", "At 633 nm, depending on the polarisation, it reflects 52% across c and 46% along c, a contrast of 7 points by the unrounded values.", "The absorption of a small sphere of it in water has no strong, clear peak between 0.5 and 5 eV, but rises to 90 μm² per μm³ by 5 eV. The sphere's plasmon needs ε₁ near −3.5 and a small ε₂.", "From 6.21 eV to 7.77 eV, ε₁ is negative for one polarisation and positive for another, and that is the widest of several such stretches. But to count as hyperbolic it has to be larger in size than ε₂ in both, and no such range is 0.05 eV wide. Within that stretch it comes nearest at 6.72 eV, where ε is 0.67 + 4.4i across c and −1.3 + 3.2i along c."]}, "run_times": {"this_property": ["r²SCAN single point with independent-particle optics (10 atoms, 294 k-points, 147-point k-mesh for the optics, 180 bands, k·p interpolation between the k-points): 2.4 min on 4 vCPUs (AMD EPYC)."]}}